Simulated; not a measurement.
{"formula": "NaLa2RuO6", "space_group": "P2_1/c", "property": "effective masses", "method": {"name": "r²SCAN without spin–orbit coupling or phonons, as the bare bands' conductivity masses, averaged over each edge's carriers at 300 K", "program": "The DFT code and BoltzTraP2 26.3.1", "known_error": "We have no test on magnets or on bands as narrow as its electrons' and holes', whose masses depend strongly on the functional, and whose real carriers often hop as small polarons."}, "notes": ["A carrier's mass is the harmonic mean over directions.", "The distance to the next band is the least at one k-point, among the states within 0.1 eV of the edge.", "The moments are held in their order, which a real crystal may have lost at 300 K. Another order, even of nearly the same energy, can halve or double a heavy mass.", "Coordinates of k are in the reciprocal axes of the conventional cell.", "The remaining notes are on the crystal's structure and ground state.", "r²SCAN can choose the wrong magnetic order, or give one to a crystal that really has none."], "caution": "Some of these results are doubtful; see the notes after them.", "structure": {"cell": {"a": 5.604, "b": 5.929, "c": 9.745, "beta": 124.61}, "sites": [["Na", "2a", 0, 0, 0], ["La", "4e", 0.2317, 0.0641, 0.7476], ["Ru", "2d", 0.5, 0, 0.5], ["O", "4e", 0.1657, 0.1759, 0.4518], ["O", "4e", 0.2692, 0.7221, 0.4393], ["O", "4e", 0.3748, 0.041, 0.2693]], "relaxed_in": "r²SCAN", "starting_structure": "a measured one from the Crystallography Open Database"}, "values": {"electron_mass_mₑ": 4.3, "electron_masses_by_direction_mₑ": {"along b": 2.1, "at 13° from a": 6.6, "at 13° from the normal to the ab plane": 17}, "electron_density_of_states_mass_mₑ": 4.3, "effective_density_of_conduction_states_at_300_K_per_cm3": 2.3e+20, "conduction_bottom_at": "zone-boundary point k = (0, 0, 0.5)", "distance_to_the_next_conduction_band_of_its_spin_eV": 0.1, "hole_mass_mₑ": 5.7, "hole_masses_by_direction_mₑ": {"along b": 3.1, "at 12° from a": 6.5, "at 12° from the normal to the ab plane": 19}, "hole_density_of_states_mass_mₑ": 5.4, "effective_density_of_valence_states_at_300_K_per_cm3": 3.1e+20, "valence_top_at": "zone-boundary point k = (0.5, 0.5, 0)", "distance_to_the_next_valence_band_of_its_spin_eV": 0.07}, "ground_state": {"method": "r²SCAN", "program": "dft", "energy_above_hull_meV_per_atom": 0, "magnetic_order": "antiferromagnetic"}, "notes_on_the_results": {"notes": ["The gap of these bands, 1.44 eV, is well under HSE06's, 2.73, so their edges may be other states than the real ones, or have other shapes.", "The remaining notes are on the crystal's structure and ground state.", "Without a U, the gap in r²SCAN of a compound with moments on an open d shell can be several times too narrow.", "The ground state leaves out spin–orbit coupling, which is strong on Ru, and can change or remove the moments, and with them the order and any gap."]}, "run_times": {"this_property": ["r²SCAN single point with band energies, 5 runs (20 atoms, 150 k-points, spin-polarised): from 43 s (bands at 101 k-points) to 66 s (bands at 300 k-points) on 16 vCPUs (AMD EPYC), summing to 4.6 min.", "BoltzTraP2, band interpolation and Boltzmann transport (20 atoms, 12 bands, 554 irreducible k-points): 11 s on 4 vCPUs (AMD EPYC).", "Together these used 74 vCPU-minutes."]}}